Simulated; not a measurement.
{"formula": "SrC4O4·3H2O", "space_group": "P-1", "property": "orbital make-up of the electronic states", "method": {"name": "r²SCAN+rVV10, with Löwdin's projections of the states", "program": "our DFT code", "known_error": "In our tests on 61 crystals, our DFT code and VASP agreed within 0.05 eV on a centre and 1 point on a share nine times in ten, but another choice of orbitals often changes a share by 10 to 60% of itself, and typically moves a centre by 0.1 eV, or by 0.3 for an early metal's d and 0.7 for a metal's p."}, "notes": ["Our DFT code projects the states on free atoms' orbitals, made orthogonal by Löwdin's method, and our own script averages over energy, so counts and shares are approximate.", "A shell's centre is the mean energy of the middle 80% of its filled states, over all its element's atoms, and its marks are the means around their 10% and 90% points. Its count includes its share of the bonds, so a formally empty shell has one too.", "What a shell has below the lowest energy that is counted, as in the 2s bands of N, O and F, is left out, so its count can be short.", "Energies are from the valence-band top, and states are counted down to −12 eV. A shell may have gaps between its marks, so its centre is a mean and needn't be a level. Weight in a distant band can pull a mark far out, and the centre too.", "The shares of the highest filled and the lowest empty state are means over any states that are degenerate with them. Those within 0.3 eV can differ, since a flatter band nearby can outweigh that state.", "The rest of the states lies in shells that aren't named, such as most elements' outer s, or in no orbital, as between the atoms. Most metals' empty p shells aren't projected on, so their neighbours' counts and shares take in part of that weight.", "The empty d shell of Sr is projected on for the shares, and not for the counts.", "The d shell of Sr is wide enough to take in part of the neighbours' states, so its weight in the filled states can be too high.", "The remaining notes are on the crystal's structure and ground state.", "The gap in r²SCAN+rVV10 is typically 20 to 30% too narrow, by our tests."], "structure": {"cell": {"a": 6.571, "b": 7.973, "c": 8.1, "alpha": 117.95, "beta": 95.48, "gamma": 104.98}, "sites": [["Sr", "2i", 0.0623, 0.2204, 0.3065], ["H", "2i", 0.207, 0.9134, 0.4705], ["H", "2i", 0.3147, 0.9342, 0.0548], ["H", "2i", 0.3535, 0.1058, 0.0073], ["H", "2i", 0.3694, 0.0465, 0.6779], ["H", "2i", 0.4796, 0.8018, 0.5415], ["H", "2i", 0.4931, 0.6099, 0.3769], ["C", "2i", 0.102, 0.3126, 0.8317], ["C", "2i", 0.1734, 0.4826, 0.7977], ["C", "2i", 0.2397, 0.444, 0.031], ["C", "2i", 0.3151, 0.609, 0.9937], ["O", "2i", 0.0256, 0.866, 0.2644], ["O", "2i", 0.128, 0.5107, 0.6611], ["O", "2i", 0.2395, 0.0113, 0.0228], ["O", "2i", 0.2714, 0.4233, 0.1737], ["O", "2i", 0.2739, 0.9086, 0.5814], ["O", "2i", 0.4168, 0.2695, 0.5006], ["O", "2i", 0.4448, 0.7889, 0.0906]], "relaxed_in": "r²SCAN+rVV10", "starting_structure": "a calculated one from the Materials Cloud three-dimensional crystals database, as copied in the data set Massive Atomic Diversity"}, "values": {"filled_shells": {"H 1s": {"electrons_per_atom": 0.4, "centre_eV": -7.93, "lower_mark_eV": -9.1, "upper_mark_eV": -5.2}, "C 2p": {"electrons_per_atom": 2.2, "centre_eV": -6.14, "lower_mark_eV": -9.9, "upper_mark_eV": -1.2}, "O 2p": {"electrons_per_atom": 4.9, "centre_eV": -4.55, "lower_mark_eV": -8.3, "upper_mark_eV": -1.6}}, "shares_within_0.3_eV_of_the_valence_band_top_percent": {"O 2p": 69, "C 2p": 26, "Sr 4d": 1, "H 1s": 1, "the rest": 3}, "shares_within_0.3_eV_of_the_conduction_band_bottom_percent": {"C 2p": 65, "O 2p": 29, "Sr 4d": 2, "H 1s": 1, "the rest": 3}, "shares_of_the_highest_filled_state_percent": {"O 2p": 71, "C 2p": 24, "Sr 4d": 1, "H 1s": 1, "the rest": 3}, "shares_of_the_lowest_empty_state_percent": {"C 2p": 64, "O 2p": 29, "Sr 4d": 2, "H 1s": 1, "the rest": 4}}, "ground_state": {"method": "r²SCAN+rVV10", "program": "our DFT code", "energy_above_hull_meV_per_atom": 165, "magnetic_order": "none"}, "notes_on_the_results": {"notes": ["The remaining notes are on the crystal's structure and ground state.", "Another structure of this formula, in space group P2_1, lies 45 meV per atom below the crystal."]}, "run_times": {"this_property": ["Our DFT code, r²SCAN+rVV10 single point with density of states, 2 runs (36 atoms, 4×4×4 k-mesh, 648-point k-mesh for the density of states): 75 to 89 s each on 16 vCPUs (AMD EPYC).", "Of these, the runs added for the analysis of the shells (methods run: r²SCAN+rVV10) used 24 vCPU-minutes.", "Of these, the runs added for the analysis of the band edges (methods run: r²SCAN+rVV10) used 20 vCPU-minutes.", "A calculation may also rest on runs that weren't added for it."]}}